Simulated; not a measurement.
{"formula": "TmMnO3", "space_group": "Pnma", "property": "band gap and magnetic moments under pressure", "method": {"name": "r²SCAN+U (U = 1.7 eV on Mn), from cells of slightly less and more volume with the shape and atoms relaxed, at 0 K", "program": "our DFT code", "known_error": "In our tests of r²SCAN on nine mostly stiff crystals without moments, the gap's dE/d ln V was on average 1.0 eV from the measured one and its dE/dP 7 meV per GPa, though a soft crystal's error per GPa can be many times that, and those tests say nothing of a magnet's slopes; none of those tests used our PAW files with 4f in the core."}, "notes": ["With 4f held in the core, the band edges are those of the other electrons, and the real crystal may have a 4f level between them.", "The remaining notes are on the crystal's structure and ground state.", "A real form can lie above another if it is made at high pressure or temperature. DFT can also misrank two forms, as r²SCAN puts rutile above anatase, and hcp Co above bcc.", "Tm is calculated as trivalent, with its 4f electrons held in the core, so their moment and levels are left out. Its PAW file is pslibrary's, regenerated with an added f projector that was set by agreement with VASP.", "Tm's empty 4f level may really lie below the conduction band, and narrow the gap.", "In our tests on oxides, the gap in r²SCAN with a U missed measured ones by 0.5 eV on average, and was about as often too wide as too narrow.", "r²SCAN+U can choose the wrong magnetic order, or give one to a crystal that really has none."], "caution": "The crystal's structure or ground state is in some doubt; see the notes after the results.", "structure": {"cell": {"a": 5.778, "b": 7.32, "c": 5.205}, "sites": [["Tm", "4c", 0.0856, 0.25, 0.4806], ["Mn", "4a", 0, 0, 0], ["O", "4c", 0.4546, 0.25, 0.6239], ["O", "8d", 0.1713, 0.5581, 0.6978]], "relaxed_in": "r²SCAN+U (U = 1.7 eV on Mn)", "starting_structure": "a calculated one from the Materials Project"}, "values": {"gap_slope_with_pressure_meV_per_GPa": -19.6, "gap_slope_with_log_volume_eV": 3.59, "least_direct_gap_slope_with_log_volume_eV": 3.52, "log_moment_slope_with_log_volume": 0.16, "hydrostatic_bulk_modulus_GPa": 183}, "ground_state": {"method": "r²SCAN+U", "program": "our DFT code", "energy_above_hull_meV_per_atom": 30, "band_gap_eV": 0.55, "magnetic_order_without_4f_moments": "ferromagnetic"}, "notes_on_the_results": {"notes": ["With 2% less and more volume (steps of 0.02 in ln V), and the shape and atoms relaxed, in the same magnetic order, the pressure changes by +3.84 and −3.47 GPa, which is a bulk modulus of 183 GPa. Each 1% of volume changes a by 0.37%, b by 0.26% and c by 0.37%.", "The r²SCAN+U gap changes by −72 meV when squeezed and by +71 meV when stretched, so dE/d ln V is 3.59 eV and dE/dP is −19.6 meV per GPa.", "The least direct gap changes by −71 meV when squeezed and by +70 meV when stretched, so its dE/d ln V is 3.52 eV and its dE/dP is −19.3 meV per GPa.", "The integral of the spin density's size, which is 0.83 μB per atom, changes by −0.32% when squeezed and by +0.33% when stretched, so d ln m/d ln V is 0.16. The net moment doesn't change.", "The remaining notes are on the crystal's structure and ground state.", "The crystal lies 30 meV per atom above another structure of this formula, one from the Materials Project in space group P6_3cm.", "The gap depends on the magnetic order: on the k-points of the final runs in r²SCAN+U, an order with opposed spins at +3.8 meV per Mn has a gap about 0.8 eV wider than the given order's."]}, "run_times": {"this_property": ["Our DFT code, r²SCAN+U relaxation in a fixed cell, 6 runs (20 atoms, 180 k-points, spin-polarised): from 21 s (1 step) to 47 s (5 steps) on 16 vCPUs (AMD EPYC), summing to 3.7 min.", "Our DFT code, r²SCAN+U single point with band energies, 3 runs (20 atoms, 180 k-points, spin-polarised): from 22 s (bands at 46 k-points) to 23 s (bands at 58 k-points) on 16 vCPUs (AMD EPYC), summing to 67 s.", "Together these used 78 vCPU-minutes."]}}